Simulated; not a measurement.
{"property": "binding energies and charge levels of a defect pair", "host": "wurtzite ZnO", "formula": "ZnO", "space_group": "P6_3mc", "defect": "Li on a site of Zn next to Na on a site of Zn", "symbol": "Li_Zn–Na_Zn", "method": "The defects' values and the gaps are calculated by DFT, and not measured. The main ones are the hybrid HSE06's, with PBE0's and r²SCAN's beside them where those were obtained. The program is the DFT code, a plane-wave PAW code, at 420 eV, with one mean-value k-point in each supercell. In every functional the cell is held at r²SCAN's lattice, and the host's sites and the distances between them are r²SCAN's. At each charge r²SCAN relaxed many starts in the small cell (sites, bonds made or broken, spins and random moves), and the best of those in the main cell. HSE06 then relaxed the best few at the charges that might be stable, with further starts where a carrier might settle on one atom. PBE0, whose gap is wider, relaxed HSE06's lowest states again. Charged cells have Kumagai and Oba's correction (Phys. Rev. B 89, 195205), by our own code, with the static permittivity. Band edges are the perfect crystal's in the same functional, a hybrid's from a coarse mesh plus r²SCAN's change to a fine one, and they aren't shifted to the measured gap. As a check of the size, r²SCAN's lowest structures were relaxed again in the large cell. There is no spin–orbit coupling, dispersion term or vibrational energy. Each run's spin is collinear and fixed. Open shells with no net spin were tried only on dangling bonds in a covalent crystal, or where some moments had turned over by themselves. Holes on separate anions were mostly tried only with parallel spins, so their net spin is undecided.", "known_error": "Against 60 measured levels of pairs, most of them in Si and none a deep one in an oxide, this method's HSE06 missed by 0.09 eV on average and by at most 0.42, so close levels or spins may be in the wrong order, and 14 of the 60 came out metastable or at or beyond a band's edge. Against 18 measured binding energies HSE06 missed by 0.21 eV on average and by at most 0.74, nearly always binding too strongly. Other functionals' values weren't checked against measurements. Levels in wide-gap oxides and nitrides are probably less sure, since they move with the share of exact exchange. The large cell moved about 95% of r²SCAN's levels and bindings by 0.09 eV or less, though it tends to move a layered host's further. Searching 61 defects again, with three times the random moves, found a lower state in HSE06 for 5 of them, by 0.2 to 0.5 eV, and at 7 of 183 stable charges.", "definitions": "The two parts are nearest neighbours of their kinds of site, and an interstitial lies beside its partner or on an atom beside it. A binding energy is the separate parts' energy less the pair's, so it's positive where they attract. At a fixed charge the parts share it in the cheapest way that their counted states allow, which may leave a hole (h⁺) or an electron (e⁻) to the crystal. At a given Fermi level each has its own stable charge, and electrons come and go at that level. A neutral defect is the lowest of its neutral state and its charged ones with their carriers given to the crystal, at the band's edge or self-trapped. Each charge has the lowest sites, shape and spin that were found for it, so a level may join states on unlike sites. Levels are thermodynamic. Stable charges, structures and unlabelled values are HSE06's. A level at or just beyond an edge is of a localised state, and may lie inside the real gap, above all where HSE06's is too narrow. Another functional's values are for the same charges, from its own valence band, and may lie outside its own gap. They're left out where no such state was obtained in it, or its lowest isn't counted. A state isn't counted if a carrier has over 30% of its weight spread on the far half of the atoms, so shallow, hydrogen-like levels are missing, and such a donor or acceptor shows as charged across the gap. Nor is one in which the host breaks down at an extreme charge, by joining its anions with more holes than the parts bring or by further atoms leaving their sites, though most that have a milder charge's shape do count, as do most pairs with v_O at +2. Such states weren't searched in full. A state's energy is its cell's less the perfect cell's, with its electrons exchanged at the valence band's top and no reservoir for its atoms. Its nearest atoms are in Å from its middle. An atom's moment is the spin in its share of the cell, which can be a neighbour's dangling bond's. A small v is a vacancy.", "notes_with_values_in_HSE06_unless_they_name_another_method": ["Some of these results are doubtful; see the notes after them."], "band_gap_eV": {"HSE06": 2.53, "PBE0": 3.21, "r2SCAN": 1.24}, "binding_energies": {"at_fixed_charge": [{"reaction": "Li_Zn(0) + Na_Zn(-1) → Li_Zn–Na_Zn(-1)", "binding_eV": {"HSE06": 0.39, "PBE0": 0.4}}, {"reaction": "Li_Zn(-1) + Na_Zn(-1) → Li_Zn–Na_Zn(-2)", "binding_eV": {"HSE06": -0.53, "PBE0": -0.53, "r2SCAN": -0.51, "r2SCAN_in_the_large_cell": -0.5}}], "by_fermi_level_in_HSE06": [{"fermi_level": "the valence band's top", "reaction": "Li_Zn(0) + Na_Zn(-1) → Li_Zn–Na_Zn(-1)", "binding_eV": {"HSE06": 0.39}}, {"fermi_level": "mid-gap", "reaction": "Li_Zn(-1) + Na_Zn(-1) → Li_Zn–Na_Zn(-2)", "binding_eV": {"HSE06": -0.53}}, {"fermi_level": "the conduction band's bottom", "reaction": "Li_Zn(-1) + Na_Zn(-1) → Li_Zn–Na_Zn(-2)", "binding_eV": {"HSE06": -0.53}}], "between_neutral_defects_in_HSE06": {"binding_eV": {"HSE06": 0.39}, "with_their_carriers_in_the_crystal": ["Li_Zn–Na_Zn(-1)", "Na_Zn(-1)"]}, "further_apart_in_r2SCAN": {"charge": -2, "about": "Some pairings beyond nearest neighbours, on the nearest pair's kinds of site, each relaxed once at its spin, with no search. A negative energy means that it's bound more strongly.", "pairings": [{"sites_apart_Å": 4.56, "energy_above_the_nearest_pair_eV": {"r2SCAN": -0.21}}, {"sites_apart_Å": 4.56, "energy_above_the_nearest_pair_eV": {"r2SCAN": -0.19}}, {"sites_apart_Å": 4.56, "energy_above_the_nearest_pair_eV": {"r2SCAN": -0.18}}]}}, "stable_charges_in_HSE06": [-1, -2], "charge_transition_levels": [{"transition": "(-1/-2)", "above_valence_band_eV": {"HSE06": 1.05, "PBE0": 1.43, "r2SCAN": 0.45, "r2SCAN_in_the_large_cell": 0.44}, "below_conduction_band_in_HSE06_eV": 1.48}], "levels_at_or_just_beyond_an_edge_in_HSE06": [{"transition": "(0/-1)", "above_valence_band_eV": {"HSE06": -0.01, "PBE0": 0.35}, "below_conduction_band_in_HSE06_eV": 2.54, "below_conduction_band_in_PBE0_eV": 2.86}], "parts_alone": {"Li_Zn": {"stable_charges_in_HSE06": [0, -1], "charge_transition_levels": [{"transition": "(0/-1)", "above_valence_band_eV": {"HSE06": 0.13, "PBE0": 0.5}, "below_conduction_band_in_HSE06_eV": 2.4}]}, "Na_Zn": {"stable_charges_in_HSE06": [-1], "charge_transition_levels": []}}, "states": [{"method": "HSE06", "charge": 0, "stable_for_fermi_levels_eV": null, "net_spin_μB": 2, "structure": "One Li lies 0.31 Å from a 4-fold site of Zn, with 3 O at 1.84 to 1.93 Å. One Na lies on a 4-fold site of Zn, with 4 O at 2.15 to 2.29 Å. Those two atoms are 3.35 Å apart. Its largest moments, in μB, are 0.83 on O and 0.75 on O.", "energy_eV": {"HSE06": 4950.86}, "of_which_Kumagai_Oba_correction_eV": 0}, {"method": "HSE06", "charge": -1, "stable_for_fermi_levels_eV": [0.0, 1.05], "net_spin_μB": 1, "structure": "One Li lies on a 4-fold site of Zn, with 4 O at 1.92 to 2.04 Å. One Na lies on a 4-fold site of Zn, with 4 O at 2.15 to 2.28 Å. Those two atoms are 3.29 Å apart. Its largest moments, in μB, are 0.85 on O.", "energy_eV": {"HSE06": 4950.847}, "of_which_Kumagai_Oba_correction_eV": 0.298, "nearest_atoms": ["Li -1.64 0.03 0.03", "Na 1.64 -0.03 -0.03", "O -1.52 1.82 -0.66", "O -1.53 -0.06 1.95", "O -3.12 -1.00 -0.66", "O -0.20 -1.15 -0.78", "O 1.69 2.00 -0.73", "O 1.69 -0.07 2.14", "O 3.43 -1.08 -0.72"]}, {"method": "HSE06", "charge": -2, "stable_for_fermi_levels_eV": [1.05, 2.53], "net_spin_μB": 0, "structure": "One Li lies on a 4-fold site of Zn, with 4 O at 1.89 to 2.00 Å. One Na lies on a 4-fold site of Zn, with 4 O at 2.18 to 2.20 Å. Those two atoms are 3.15 Å apart.", "energy_eV": {"HSE06": 4951.899}, "of_which_Kumagai_Oba_correction_eV": 0.982, "nearest_atoms": ["Li 0.00 -0.91 1.29", "Na 0.00 0.91 -1.29", "O 0.00 0.94 0.90", "O 0.00 -0.94 3.27", "O 1.63 -1.86 0.62", "O -1.63 -1.86 0.62", "O 0.00 -1.12 -2.09", "O 1.76 1.98 -2.04", "O -1.77 1.98 -2.04"], "next_state_found": {"method": "HSE06", "higher_by_eV": {"HSE06": 0.03}, "net_spin_μB": 0, "structure": "One Li lies on a 4-fold site of Zn, with 4 O at 1.88 to 2.01 Å. One Na lies on a 4-fold site of Zn, with 4 O at 2.15 to 2.23 Å. Those two atoms are 3.14 Å apart."}}], "search": {"charges_tried": [-4, -3, -2, -1, 0, 1], "r2SCAN_relaxations_in_the_small_cell": 244, "r2SCAN_relaxations_in_the_main_cell": 11, "HSE06_relaxations": 23}, "host_crystal": {"lattice": "relaxed in r²SCAN", "primitive_cell_Å": ["3.2351 0.0000 0.0000", "-1.6176 2.8017 0.0000", "0.0000 0.0000 5.2112"], "atoms_Å": ["Zn 0.0000 1.8678 5.2096", "Zn 1.6176 0.9339 2.6040", "O 0.0000 1.8678 1.9767", "O 1.6176 0.9339 4.5823"], "static_permittivity_in_r2SCAN_xx_yy_zz": [8.8, 8.8, 9.7], "supercells": {"small": {"atoms": 72, "nearest_image_Å": 10}, "main": {"atoms": 140, "nearest_image_Å": 12.4, "matrix": [[2, 4, -1], [1, -3, -1], [-4, -3, -1]], "k_point": [0.23, -0.23, 0.25]}, "large": {"atoms": 280, "nearest_image_Å": 16}}}, "notes_on_the_results": {"notes_with_values_in_HSE06_unless_they_name_another_method": ["Li_Zn–Na_Zn(0) has a state whose carrier is too diffuse for this cell (36% of it is on the far half of the atoms), which isn't counted. As the cell gives it, it would be stable by up to 0.18 eV, so a level near that band may be missing.", "Li_Zn(0) has a state whose carrier is too diffuse for this cell (36% of it is on the far half of the atoms), which isn't counted. As the cell gives it, it would be stable by up to 0.06 eV, so a level near that band may be missing.", "HSE06 probably holds Li_Zn's hole far too weakly. Published DFT with a correction for holes (Lany and Zunger, 2009, arXiv:0905.0018) finds a deep acceptor, with the hole on one O and (0/-1) at 0.86 eV above the valence band. If so, whatever rests on neutral Li_Zn, or on a Fermi level at that band, is off by as much as the levels differ.", "Na_Zn(+1) has a state whose carrier is too diffuse for this cell (37% of it is on the far half of the atoms), which isn't counted. As the cell gives it, it would be stable by up to 0.08 eV, so a level near that band may be missing.", "Na_Zn(0) has a state whose carrier is too diffuse for this cell (36% of it is on the far half of the atoms), which isn't counted. As the cell gives it, it would be stable by up to 0.20 eV, so a level near that band may be missing.", "HSE06 localised no hole on Na_Zn, so a deep level is probably missing. Published DFT with a correction for holes (Lany and Zunger, 2009, arXiv:0905.0018) puts the hole on one O, and (0/-1) at 0.79 eV above the valence band. If so, bindings between neutral defects or at a Fermi level under that one may be off by up to that much."]}, "run_times": ["search of many r²SCAN relaxations, four at a time, in the small cell, 8 runs (72 atoms): 356 to 1,099 s each on 16 vCPUs (AMD EPYC).", "r²SCAN relaxation, in the main cell, 16 runs: 40 to 171 s each on 8 vCPUs (AMD EPYC).", "HSE06 band edges, in the primitive cell (4 atoms): 8 s on 32 vCPUs (AMD EPYC).", "r²SCAN band edges, in the primitive cell, 2 runs (4 atoms): 5 to 10 s each on 32 vCPUs (AMD EPYC).", "HSE06 relaxation, in the main cell, 24 runs: 5 to 32 s each on one H100.", "r²SCAN relaxation, in the large cell: 57 s on 32 vCPUs (AMD EPYC).", "r²SCAN relaxation, in the large cell, 3 runs: 5 to 9 s each on one H100.", "PBE0 relaxation, in the main cell, 4 runs: 5 to 23 s each on one H100.", "PBE0 band edges, in the primitive cell (4 atoms): 7 s on 32 vCPUs (AMD EPYC)."]}